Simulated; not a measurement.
{"material": "amorphous SiO₂/largely crystalline HfO₂ with an oxide layer of 50% Mg and 50% Nb, at 10.9×10¹⁴ cations/cm²", "family": "thinner and thicker dipole layers between amorphous silica and largely crystalline hafnia", "design": {"dopant": "Mg", "codopant": "Nb", "share": 50, "cations": 12}, "added_cations_1e14_per_cm2": {"Mg": 5.44, "Nb": 5.44}, "method": "Learned potentials made this structure. NEP89 quenched the two films, and PET-MAD relaxed them, and then, with every mass set to 25 u, melted the middle of the stack at 5000 K, held it at 3200 K for 4.5 ps, cooled it to 1400 K in 9 ps and then to 100 K, and relaxed it. r²SCAN at 500 eV (PAW, Γ point, dipole correction) then relaxed it for up to 12 steps, towards 0.12 eV/Å. Atoms tagged 0 stayed where the potentials put them, and those tagged 2 moved as one body. The undoped stacks' and crystalline oxides' values were calculated beforehand in the DFT code, with the same PAW files. A threshold shift is the vacuum step of a blank, which is the same stack with a layer of HfO₂, less this stack's. The blank's layer has as many cations as this one. What HSE06 adds to the blank is taken from a blank with eight. No cell was tested for whether bonds still join the silica to the hafnia.", "check_against_measurements": "At this dose the method failed its check. With La, Al and Y, mean shifts from the blank were 0.37 V off, where predicting no shift gives 0.29, though the three came out in the measured order. From the stack with no layer, which wasn't the check's zero, they were 0.20 V off. The measured values were interpolated or scaled from other doses, and the other elements and quantities are unchecked at this one. Measured with Mg alone, in other stacks: −0.2 V (Ritzenthaler et al., ICICDT 2015) and −0.5 V (Sato et al., VLSI Symposium 2008), both at unknown doses. No measured shift was compared for Nb.", "limits": "There is no silicon channel, gate metal or fixed charge, and the layer was put at the interface by hand. The potentials have no explicit long-range electrostatics. PET-MAD's energies favour large dipoles more than r²SCAN's do, so it probably exaggerates differences between layers. The slab's free faces can set its gap. The melt's height is fixed by an assumed volume for each oxide, which the added thickness mostly repeats.", "note": "This is one small glass. Its step scatters from glass to glass by 0.6 to 1.2 V, depending on the layer, so only the mean of many is a prediction. A state's shares are as the DFT code divides it among the atoms, and another division would give other shares.", "zero_of_the_shifts": "The blank only adds HfO₂ to HfO₂, which should shift nothing, yet its vacuum step lies 0.41 ± 0.05 V from that of the stack with no layer, for an unknown cause. So the zero of these shifts is unsure by about that much, and those from the blank were mostly more negative than the measured ones. This layer's mean shift is negative from the blank and positive from the stack with no layer, so the calculation doesn't show which way it moves a threshold.", "threshold_shift_of_all_cells_V": {"mean": -0.16, "standard_error": 0.075, "cells": 128, "mean_from_the_stack_with_no_layer": 0.25}, "r2SCAN": {"vacuum_step_hafnia_less_silica_eV": -2.637, "slab_gap_eV": 1.493, "highest_filled_state_shares": {"Si": 0.03, "O": 0.95, "Hf": 0.0, "Nb": 0.0, "Mg": 0.02}, "lowest_empty_state_shares": {"Si": 0.01, "O": 0.33, "Hf": 0.03, "Nb": 0.63, "Mg": 0.0}, "threshold_shift_V": 0.492, "largest_force_left_eV_per_angstrom": 0.091, "dopants": {"Mg": {"effective_coordination_number": 4.15, "oxygen_bond_angstrom": 2.034, "share_of_its_oxygens_on_Si": 0.5, "share_of_its_oxygens_on_Hf": 0.3}, "Nb": {"effective_coordination_number": 4.39, "oxygen_bond_angstrom": 1.907, "share_of_its_oxygens_on_Si": 0.31, "share_of_its_oxygens_on_Hf": 0.5}}, "Si_O_Si_bridges": 39, "oxygens_on_one_Si": 18, "O_O_bonds": 0}, "structure_from_the_learned_potentials": {"cell_angstrom": [10.5, 10.5, 30.0], "elements": "Si O O Si O O Si O O O O O O O O O O O Si Si O Si O O O O Si Si O O Si O O Si Si O Si O Si Si O O O O Si Si O O O O O O O Si Si O O O Si Si Si O O Si O O O Si O O O Si O Hf Hf O Hf O O O Hf O O Hf O O O O O O Hf Hf Hf O O O O Hf O Hf Hf O O Hf Hf O O Hf O Hf Hf O Hf O Hf O Hf O O O O O Hf O O Hf O O O Hf O O O O O O O O O O O Hf O Hf O Nb O O O O Mg O Nb O Nb O O O O O Mg O Mg O O Mg Mg O O Nb O Mg O Nb Nb O O", "tags": "110110010111001001101111011001000100010100000111100100100011011010001010111222122112212221121211222211121221122221121111221122121121211221221112111111111111111111111111111111111", "positions_angstrom": [[1.575, 0.25, 13.998], [3.228, 6.769, 9.703], [6.627, 9.704, 5.385], [10.229, 2.597, 13.843], [8.784, 5.733, 12.154], [6.718, 4.893, 7.579], [4.509, 2.993, 8.292], [5.882, 2.948, 9.172], [7.6, 8.615, 7.677], [6.566, 3.789, 12.301], [6.212, 6.385, 11.733], [6.655, 9.785, 10.021], [5.556, 5.339, 5.242], [1.045, 4.351, 5.903], [4.118, 9.776, 9.863], [8.348, 3.036, 8.242], [1.243, 9.675, 5.516], [7.639, 4.734, 10.118], [4.307, 1.47, 13.069], [0.204, 8.68, 6.293], [1.431, 9.25, 13.417], [5.325, 9.965, 10.94], [3.003, 7.781, 11.919], [3.808, 8.094, 14.287], [4.457, 6.346, 7.362], [4.928, 0.845, 11.715], [2.434, 7.996, 13.394], [7.862, 9.688, 6.462], [9.864, 2.401, 6.206], [2.097, 2.597, 10.586], [4.021, 10.445, 8.402], [7.293, 3.114, 5.794], [2.915, 6.08, 5.269], [0.797, 2.283, 9.716], [3.371, 5.82, 8.424], [4.822, 3.277, 6.713], [7.117, 3.914, 8.823], [0.637, 0.648, 9.433], [1.555, 5.878, 6.158], [7.684, 6.119, 11.044], [3.652, 4.265, 8.842], [3.831, 10.454, 5.281], [1.917, 5.953, 7.74], [3.85, 1.557, 8.491], [6.113, 4.17, 6.24], [2.021, 7.225, 10.705], [7.824, 7.339, 9.997], [9.87, 5.49, 15.697], [3.142, 0.642, 13.848], [1.891, 1.73, 6.134], [5.171, 9.845, 7.42], [0.317, 3.965, 13.224], [8.015, 0.734, 6.951], [0.844, 2.901, 6.639], [10.212, 4.868, 17.144], [9.223, 9.119, 5.784], [2.683, 10.059, 7.566], [0.941, 3.118, 8.252], [0.251, 9.58, 9.371], [7.794, 8.817, 9.327], [2.395, 0.167, 6.08], [0.625, 1.318, 13.292], [1.162, 6.021, 11.311], [8.362, 2.306, 6.772], [1.152, 8.539, 10.257], [4.749, 7.971, 5.363], [0.517, 7.113, 5.901], [4.431, 6.442, 5.747], [9.176, 9.517, 9.768], [0.293, 8.938, 7.9], [10.106, 3.01, 10.578], [5.069, 9.499, 5.821], [1.059, 3.904, 17.334], [5.827, 2.348, 20.494], [0.582, 1.752, 17.077], [3.706, 9.149, 22.939], [4.823, 7.401, 23.227], [6.188, 0.398, 24.7], [3.812, 3.019, 12.841], [3.704, 5.654, 22.939], [4.821, 0.4, 23.225], [7.475, 1.625, 19.404], [4.882, 4.15, 21.108], [7.487, 9.143, 24.328], [3.706, 2.152, 22.937], [9.574, 0.426, 17.511], [8.956, 5.647, 22.939], [6.232, 2.144, 22.741], [8.631, 0.394, 24.75], [10.29, 5.984, 18.372], [8.52, 7.787, 18.908], [2.238, 9.148, 24.332], [3.071, 5.781, 20.728], [3.382, 3.902, 24.751], [4.438, 2.198, 19.094], [5.258, 4.221, 17.83], [8.631, 3.892, 24.749], [4.821, 3.902, 23.225], [8.636, 7.396, 24.756], [7.483, 2.143, 24.326], [3.678, 0.278, 18.809], [10.249, 8.38, 19.814], [8.174, 10.466, 15.488], [2.235, 2.15, 24.327], [1.284, 7.408, 18.497], [0.939, 3.9, 24.701], [8.958, 9.143, 22.938], [1.19, 9.493, 20.632], [8.105, 6.926, 20.712], [10.075, 7.395, 23.231], [10.071, 3.895, 23.226], [0.986, 9.138, 22.748], [7.486, 5.644, 24.328], [10.447, 0.46, 21.162], [7.512, 0.334, 17.623], [3.387, 7.402, 24.758], [1.247, 2.262, 20.722], [4.77, 6.98, 21.111], [2.564, 1.693, 17.571], [5.174, 0.506, 21.031], [6.234, 9.142, 22.744], [6.194, 7.396, 24.701], [3.184, 3.766, 18.08], [2.41, 3.802, 20.131], [6.189, 3.898, 24.699], [2.235, 5.65, 24.331], [2.489, 0.644, 20.472], [0.982, 2.144, 22.743], [10.115, 3.604, 21.091], [8.924, 3.032, 19.589], [6.233, 5.645, 22.743], [4.553, 8.931, 19.261], [0.984, 5.644, 22.745], [2.926, 5.824, 18.741], [7.54, 5.809, 17.074], [3.382, 0.401, 24.75], [8.955, 2.143, 22.935], [7.166, 2.13, 16.726], [0.944, 7.395, 24.706], [0.94, 0.4, 24.701], [9.548, 8.114, 14.653], [6.484, 5.839, 20.655], [1.943, 7.392, 20.575], [10.072, 0.394, 23.226], [7.433, 9.433, 19.339], [5.634, 8.311, 17.78], [7.277, 4.039, 20.199], [10.015, 8.294, 17.323], [8.684, 2.429, 13.393], [5.548, 1.848, 14.088], [7.428, 1.673, 14.723], [1.79, 6.651, 14.064], [3.214, 6.399, 15.572], [4.666, 7.259, 16.6], [9.746, 9.456, 15.855], [5.441, 10.325, 17.462], [4.529, 5.67, 13.842], [0.947, 0.056, 15.556], [8.975, 3.832, 17.732], [3.306, 4.671, 16.151], [1.266, 4.066, 11.489], [6.339, 6.97, 18.94], [8.653, 3.632, 11.741], [1.994, 9.399, 18.68], [5.516, 8.977, 12.201], [6.002, 9.249, 20.709], [10.427, 5.88, 13.529], [0.175, 2.103, 19.061], [1.978, 7.212, 16.628], [6.863, 4.106, 16.943], [6.531, 4.144, 15.113], [8.288, 6.846, 15.592], [7.461, 8.534, 17.057], [5.368, 3.912, 13.552], [5.473, 7.354, 13.173], [6.79, 7.345, 14.333], [10.283, 2.516, 15.457]]}, "structure_after_r2SCAN": {"cell_angstrom": [10.5, 10.5, 30.0], "elements": "Si O O Si O O Si O O O O O O O O O O O Si Si O Si O O O O Si Si O O Si O O Si Si O Si O Si Si O O O O Si Si O O O O O O O Si Si O O O Si Si Si O O Si O O O Si O O O Si O Hf Hf O Hf O O O Hf O O Hf O O O O O O Hf Hf Hf O O O O Hf O Hf Hf O O Hf Hf O O Hf O Hf Hf O Hf O Hf O Hf O O O O O Hf O O Hf O O O Hf O O O O O O O O O O O Hf O Hf O Nb O O O O Mg O Nb O Nb O O O O O Mg O Mg O O Mg Mg O O Nb O Mg O Nb Nb O O", "tags": "110110010111001001101111011001000100010100000111100100100011011010001010111222122112212221121211222211121221122221121111221122121121211221221112111111111111111111111111111111111", "positions_angstrom": [[1.733, 0.326, 13.972], [3.25, 6.77, 9.702], [6.627, 9.704, 5.385], [10.393, 2.674, 13.784], [8.882, 5.766, 12.084], [6.718, 4.893, 7.579], [4.509, 2.993, 8.292], [5.879, 2.962, 9.187], [7.6, 8.615, 7.677], [6.705, 3.792, 12.303], [6.279, 6.357, 11.754], [6.71, 9.881, 9.963], [5.556, 5.339, 5.242], [1.045, 4.351, 5.903], [4.157, 9.819, 9.884], [8.348, 3.036, 8.242], [1.243, 9.675, 5.516], [7.665, 4.756, 10.094], [4.455, 1.555, 13.084], [0.204, 8.68, 6.293], [1.589, 9.335, 13.379], [5.402, 10.038, 10.909], [3.11, 7.863, 11.868], [3.963, 8.198, 14.237], [4.457, 6.346, 7.362], [5.055, 0.905, 11.73], [2.588, 8.079, 13.356], [7.862, 9.688, 6.462], [9.864, 2.401, 6.206], [2.175, 2.588, 10.549], [4.021, 10.445, 8.402], [7.293, 3.114, 5.794], [2.915, 6.08, 5.269], [0.857, 2.284, 9.709], [3.371, 5.82, 8.424], [4.822, 3.277, 6.713], [7.117, 3.914, 8.823], [0.666, 0.656, 9.426], [1.555, 5.878, 6.158], [7.736, 6.138, 11.015], [3.652, 4.265, 8.842], [3.831, 10.454, 5.281], [1.917, 5.953, 7.74], [3.85, 1.557, 8.491], [6.113, 4.17, 6.24], [2.085, 7.284, 10.709], [7.81, 7.383, 9.998], [10.051, 5.533, 15.612], [3.303, 0.718, 13.875], [1.891, 1.73, 6.134], [5.171, 9.845, 7.42], [0.514, 4.025, 13.18], [8.015, 0.734, 6.951], [0.844, 2.901, 6.639], [10.412, 4.925, 17.057], [9.223, 9.119, 5.784], [2.683, 10.059, 7.566], [0.941, 3.118, 8.252], [0.274, 9.593, 9.362], [7.816, 8.851, 9.311], [2.395, 0.167, 6.08], [0.792, 1.39, 13.255], [1.242, 6.088, 11.381], [8.362, 2.306, 6.772], [1.195, 8.571, 10.252], [4.749, 7.971, 5.363], [0.517, 7.113, 5.901], [4.431, 6.442, 5.747], [9.207, 9.519, 9.775], [0.293, 8.938, 7.9], [10.191, 3.031, 10.583], [5.069, 9.499, 5.821], [1.254, 3.958, 17.252], [5.997, 2.422, 20.371], [0.746, 1.805, 16.99], [3.892, 9.244, 22.822], [5.009, 7.495, 23.111], [6.374, 0.492, 24.583], [3.948, 3.096, 12.854], [3.89, 5.749, 22.823], [5.007, 0.494, 23.108], [7.661, 1.657, 19.351], [5.068, 4.237, 20.999], [7.673, 9.238, 24.212], [3.892, 2.246, 22.821], [9.717, 0.481, 17.443], [9.142, 5.741, 22.823], [6.418, 2.238, 22.625], [8.817, 0.488, 24.634], [10.511, 6.04, 18.28], [8.675, 7.791, 18.749], [2.424, 9.242, 24.216], [3.228, 5.891, 20.617], [3.568, 3.996, 24.635], [4.602, 2.271, 18.981], [5.483, 4.336, 17.797], [8.817, 3.987, 24.632], [5.007, 3.997, 23.109], [8.822, 7.49, 24.64], [7.669, 2.237, 24.209], [3.814, 0.36, 18.663], [10.384, 8.444, 19.71], [8.297, 10.575, 15.418], [2.421, 2.244, 24.211], [1.446, 7.493, 18.381], [1.125, 3.995, 24.585], [9.144, 9.238, 22.822], [1.316, 9.581, 20.494], [8.297, 6.896, 20.542], [10.261, 7.49, 23.114], [10.257, 3.989, 23.109], [1.172, 9.233, 22.632], [7.672, 5.739, 24.212], [10.604, 0.56, 21.055], [7.656, 0.434, 17.554], [3.573, 7.497, 24.642], [1.45, 2.347, 20.611], [4.95, 7.092, 21.014], [2.737, 1.768, 17.443], [5.351, 0.587, 20.937], [6.42, 9.236, 22.628], [6.38, 7.49, 24.585], [3.375, 3.842, 17.971], [2.594, 3.892, 20.053], [6.375, 3.993, 24.583], [2.421, 5.745, 24.215], [2.662, 0.719, 20.36], [1.168, 2.238, 22.627], [10.299, 3.68, 20.99], [9.112, 3.077, 19.511], [6.42, 5.74, 22.627], [4.68, 9.021, 19.121], [1.17, 5.738, 22.629], [3.099, 5.897, 18.648], [7.825, 5.941, 17.104], [3.568, 0.496, 24.633], [9.141, 2.237, 22.819], [7.347, 2.267, 16.689], [1.13, 7.489, 24.59], [1.126, 0.494, 24.584], [9.693, 8.221, 14.57], [6.636, 5.889, 20.515], [2.122, 7.51, 20.461], [10.258, 0.489, 23.11], [7.54, 9.447, 19.2], [5.816, 8.4, 17.671], [7.446, 4.092, 20.061], [10.157, 8.332, 17.227], [8.849, 2.505, 13.344], [5.694, 1.949, 14.099], [7.6, 1.784, 14.676], [1.959, 6.733, 14.023], [3.404, 6.462, 15.498], [4.862, 7.326, 16.484], [9.85, 9.537, 15.787], [5.606, 10.428, 17.358], [4.652, 5.77, 13.815], [1.093, 0.121, 15.516], [9.187, 3.889, 17.671], [3.509, 4.72, 16.074], [1.382, 4.087, 11.418], [6.434, 7.045, 18.845], [8.728, 3.651, 11.679], [2.106, 9.521, 18.542], [5.656, 9.02, 12.138], [6.118, 9.308, 20.58], [10.638, 5.952, 13.273], [0.364, 2.167, 18.972], [2.169, 7.308, 16.546], [7.086, 4.238, 16.9], [6.701, 4.313, 15.083], [8.496, 6.855, 15.472], [7.624, 8.627, 16.922], [5.505, 4.007, 13.532], [5.628, 7.442, 13.155], [6.975, 7.418, 14.28], [10.426, 2.584, 15.401]]}, "run_times": ["melt and quench of 2 cells with the learned potential PET-MAD, 64 runs (177 atoms): 2,523 to 6,088 s each on 4 vCPUs (AMD EPYC, Intel Xeon).", "r²SCAN relaxation, 128 runs (177 atoms): 108 to 919 s each on 16 vCPUs (AMD EPYC, Intel Xeon).", "HSE06 single point, 4 runs (177 atoms): 481 to 632 s each on 16 vCPUs (AMD EPYC)."]}